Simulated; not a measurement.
{"formula": "CaAg2ZnGa", "space_group": "Imm2", "property": "relaxed structure and formation energy", "method": {"name": "r²SCAN", "program": "dft", "known_error": "On alloys and other crystals with few anions or none in our tests, it missed measured formation enthalpies by 0.05 eV per atom and volumes by 1.5% on average. Its competing phases and elements may have used any of our builds. Put on one zero, their energies agreed within 0.13 meV per atom in nine of ten, but about one magnetic run in fifty ended in another state."}, "notes": ["A learned potential took the relaxation's first steps, and DFT finished it. No distortion of lower symmetry was looked for, except any that an order of spins or orbitals brings, so the crystal may be unstable against one.", "The hull is built from a list of measured and predicted phases of these elements, in the same method. Most of those were relaxed by a learned potential and then loosely by DFT, which in a few left the potential's cell as it was.", "In our tests the cohesive energies of 22 transition metals missed by 0.4 eV per atom on average, and a compound carries its elements' errors in proportion.", "The states at the Fermi level are averaged over about 0.1 eV.", "A label such as Ag1 counts that element's sites, in the structure's order.", "The formation energy is relative to fcc Ca, fcc Ag, hcp Zn and α-Ga.", "Our list of phases has no other structure of this formula, so none was compared."], "values": {"formation_energy_eV_per_atom": -0.22, "energy_above_hull_meV_per_atom": 97, "cohesive_energy_eV_per_atom": 2.65, "band_gap_eV": 0.0, "states_at_fermi_level_per_eV_per_atom": 0.38, "unenhanced_sommerfeld_coefficient_mJ_per_K2_per_mol_of_atoms": 0.9, "density_g_per_cm3": 6.37, "volume_Å3_per_atom": 20.39, "magnetic_order": "none", "dimensions_of_bonding": 3, "is_polar": true, "nearest_neighbours_Å": {"Ag–Zn": 2.54, "Zn–Ga": 2.6, "Ca–Ag": 3.23}, "neighbours": {"Ca": "6 Ag (4 at 3.23 and 2 at 3.33 Å), 4 Zn at 3.24 Å and 4 Ga (2 at 3.48 and 2 at 3.67 Å)", "Ag1": "1 Zn at 2.54 Å, 2 Ga at 2.72 Å, 2 Ag at 2.76 Å and 4 Ca at 3.23 Å", "Ag2": "2 Zn at 2.58 Å, 2 Ag at 2.76 Å, 4 Ga at 2.99 Å and 2 Ca at 3.33 Å", "Zn": "3 Ag (1 at 2.54 and 2 at 2.58 Å), 2 Ga at 2.60 Å and 4 Ca at 3.24 Å", "Ga": "2 Zn at 2.60 Å, 6 Ag (2 at 2.72 and 4 at 2.99 Å) and 4 Ca (2 at 3.48 and 2 at 3.67 Å)"}, "lowest_mixture_of_other_formulas": [{"formula": "CaAg8Zn4", "space_group": "I4/mmm", "share_of_atoms": 0.433, "formation_energy_eV_per_atom": -0.14, "structure_is_from": "OQMD"}, {"formula": "CaAgGa", "space_group": "Imm2", "share_of_atoms": 0.267, "formation_energy_eV_per_atom": -0.464, "structure_is_by_analogy": true}, {"formula": "CaGa2", "space_group": "P6_3/mmc", "share_of_atoms": 0.167, "formation_energy_eV_per_atom": -0.601, "structure_is_from": "the Materials Project"}, {"formula": "CaAg2Zn3", "space_group": "P6/mmm", "share_of_atoms": 0.133, "formation_energy_eV_per_atom": -0.238, "structure_is_from": "Alexandria"}], "energy_above_that_mixture_meV_per_atom": 97}, "structure": {"cell": {"a": 4.018, "b": 4.39, "c": 11.561}, "sites": [["Ca", "2a", 0, 0, 0], ["Ag", "2a", 0, 0, 0.3922], ["Ag", "2b", 0, 0.5, 0.7292], ["Zn", "2a", 0, 0, 0.6116], ["Ga", "2b", 0, 0.5, 0.254]], "relaxed_in": "r²SCAN", "before_relaxation": {"source": "a calculated one from the Alexandria database", "space_group": "Imm2", "cell": {"a": 4, "b": 4.415, "c": 11.911}, "sites": [["Ca", "2a", 0, 0, 0], ["Ag", "2a", 0, 0, 0.3935], ["Ag", "2b", 0, 0.5, 0.7277], ["Zn", "2a", 0, 0, 0.6088], ["Ga", "2b", 0, 0.5, 0.2562]]}}, "notes_on_the_results": {"notes": ["No lower state came from starting with parallel spins."]}, "run_times": {"relaxation_and_ground_state": ["The learned potential PET-MAD, first guess at the structure, which DFT may not use (5 atoms): 15 s on 4 vCPUs (AMD EPYC).", "r²SCAN single point, 5 runs (5 atoms): from 14 s (320 k-points, light settings) to 33 s (972 k-points) on 4 vCPUs (Intel Xeon), summing to 1.8 min.", "r²SCAN relaxation, 2 runs (5 atoms, 392 k-points): 21 s (2 steps) and 42 s (7 steps) on 4 vCPUs (Intel Xeon).", "r²SCAN relaxation (5 atoms, 972 k-points, 6 steps): 34 s on 16 vCPUs (Intel Xeon).", "r²SCAN single point with band energies (5 atoms, 480 k-points, bands at 331 k-points): 56 s on 4 vCPUs (Intel Xeon).", "Together these used 25 vCPU-minutes."]}}